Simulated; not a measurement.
{"formula": "Li3Mg2AuO6", "space_group": "C2/m", "property": "spin–orbit splittings at the band edges", "method": {"name": "r²SCAN with spin–orbit coupling", "program": "dft", "known_error": "In our tests on 11 semiconductors with no atom heavier than tellurium, r²SCAN's split-off energies were typically 5% under the measured ones (in Carrier and Wei, arXiv:cond-mat/0403409), while its gaps are usually too narrow, and its spin splittings have had only one test against measurement (Sakano et al., arXiv:1205.3005)."}, "notes": ["The bands, and so the gap, were made self-consistent with spin–orbit coupling, with no atom moved.", "The crystal has an inversion, which with time reversal keeps every level twofold, so no band's spins are split.", "Coordinates of k are in the reciprocal axes of the conventional cell.", "The remaining notes are on the crystal's structure and ground state.", "In our tests on compounds of Rh, Ir, Pd, Pt or Au with oxygen or a halogen, the gap in r²SCAN was typically 30 to 50% narrower than HSE06's, which may itself be too wide."], "values": {"r²SCAN_gap_without_the_coupling_eV": 2.32, "r²SCAN_gap_with_the_coupling_eV": 2.36, "valence_top_at": "near k = (0.52, 0.02, −0.56)", "conduction_bottom_at": "zone-boundary point k = (0, 1, 0.5)", "valence_spin_splitting_meV": 0, "valence_spin_splitting_coefficient_α_eV_Å": 0, "conduction_spin_splitting_meV": 0, "conduction_spin_splitting_coefficient_α_eV_Å": 0}, "structure": {"cell": {"a": 5.169, "b": 8.963, "c": 5.141, "beta": 109.4}, "sites": [["Li", "2a", 0, 0, 0], ["Li", "4g", 0, 0.3432, 0], ["Mg", "4h", 0, 0.1671, 0.5], ["Au", "2d", 0, 0.5, 0.5], ["O", "4i", 0.2531, 0, 0.7308], ["O", "8j", 0.238, 0.3389, 0.7335]], "relaxed_in": "r²SCAN", "starting_structure": "a calculated one from the Alexandria database"}, "ground_state": {"method": "r²SCAN", "program": "dft", "energy_above_hull_meV_per_atom": 0, "magnetic_order": "none"}, "notes_on_the_results": {"notes": ["Without the coupling, neither edge is a threefold level that lies clear of the other bands, so no split-off energy is given."]}, "run_times": {"this_property": ["r²SCAN+SOC single point with band energies (12 atoms, 100 k-points, with a search for the band edges over many further k-points): 9 s on 16 vCPUs (Intel Xeon)."]}}